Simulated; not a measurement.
{"what": "The passage of one Na atom through monolayer 1T-HfSe₂ with no defect.", "series": ["Metals through monolayer 1T-HfSe₂ with no defect (the metal changes)", "Na through openings in monolayer 1T-HfSe₂ (the opening changes)", "Na through sheets with no defect (the sheet changes)"], "method": "Plane-wave PAW DFT in our DFT code, with a smooth cutoff about 450 eV, Gaussian smearing of 0.01 eV, a dipole correction and a search for lower electronic states at each minimum and top. Structures, and every value that names no other method, are from r²SCAN+rVV10 on Γ alone, at its own lattice constant. The values of HSE06+rVV10, rev-vdW-DF2, RPBE are single points at those structures, and not their own minima or saddles. HSE06's rVV10 has our DFT code's own fitted damping. RPBE has no dispersion. Each value under energies includes the change that r²SCAN+rVV10 gave on a Γ-centred 3×3 k-mesh. The periodic cell is neutral, with one guest, and the sheet free-standing, with no substrate, metal film or field. Energies are static, with no zero-point or thermal terms, and with collinear spin and no spin–orbit coupling.", "search": "The learned potential PET-MAD-S 1.6 proposed the structures: it dropped the atom on up to ten spots of each face (or of one, where they're alike) and put it at 16 random places in the sheet, all within 2.5 Å of the cell's middle, and relaxed 6 ways through, of which 1 had its minima relaxed in DFT. The minima and tops given here were then relaxed in r²SCAN+rVV10, with every atom free and the cell fixed, the tops by a climbing elastic band. The atom was also dropped on any of the usual sites that those lacked in r²SCAN+rVV10 itself. The path is the lowest over all those hops, which may be joined through copies by symmetry. Hops that looked far lower than the highest weren't climbed. No path was tried on which the atom stays behind in place of one of the sheet's, so a lower route may exist. The landings and the path were chosen on the coarser k-mesh. In choosing the deepest minimum, one more within 0.15 eV of the lowest was also compared on the finer one.", "lab_check": "The barriers are unchecked, as we found no measured one for a metal's passage through a known opening. Against related measurements, mostly on supported sheets or bulk crystals, r²SCAN+rVV10 missed two of our marks. Taking a top under the free atom's energy plus 0.3 eV as passable, it gave 4 of 5 reported outcomes (3 of them inferred with DFT's help), but not the only one that was blocked, Au at bilayer silica. For K on graphene it gave a binding 46% (0.46 eV) stronger, and a height just over 7% lower, than those on graphite, against marks of 25% and 7%. It met our marks on 6 bond lengths in graphene's holes (1.2% off on average; 4 are EXAFS fits of N-doped carbon powders) and on adatoms' sites and magnetism (5 of 6 right, but not Co's site).", "known_errors": "The search can miss a lower path or minimum. A second one, with other random starts and twice the effort, moved 5 of 58 random cases' barriers by over 0.1 eV: one down by 0.4 eV (53%), and four up by 8 to 14%. Another learned potential led DFT to a barrier over 0.1 eV lower in 2 of 27 (by 4 to 5%), and to such a deeper minimum in 1 of 28 (by 7% of its binding). Cells about twice as large moved 10 barriers by 0.05 eV on average (1.5% of their mean, but 45% of the smallest), and their binding energies by up to 7%, though the cases that depend most on the k-mesh weren't among them. In 4 cases VASP, on the same structures, differed by up to 0.02 eV in the barrier (at most 8%) and up to 0.13 eV in the binding energy (29% of that one).", "definitions": "A minimum counts if the guest has pulled none of the sheet's atoms from its place, or else only where no other was found. A landing is the lowest such one that an atom dropped from that side relaxed into, which can lie within the sheet, or at which the proposed paths stopped at over 2.1 Å from the middle on that side, if the way from there has the same top. A barrier is the path's top over that landing, so it leaves out the energy to get away again afterwards. The binding energy is the free atom's and the empty sheet's, less that of the deepest minimum that counts, which needn't lie on the path. A height is over the sheet's middle plane, as that lies about the atom. The solid metal is bcc Na.", "doubts": ["Some of these results are doubtful; see the notes after them."], "empty_sheet": {"cell": "Hf16Se32", "unstrained_lattice_constant_A": 3.755, "faces_are_alike": true, "widest_straight_channel_radius_to_the_nuclei_A": 1.24, "cell_moment_muB": {"r²SCAN+rVV10": 0.0, "HSE06+rVV10": 0.0, "rev-vdW-DF2": 0.0, "RPBE": 0.0}, "highest_filled_and_lowest_empty_level_from_the_upper_vacuum_eV": {"r²SCAN+rVV10": [-5.88, -4.96], "HSE06+rVV10": [-6.13, -4.84]}}, "free_atom_moment_muB": {"r²SCAN+rVV10": 1.0, "HSE06+rVV10": 1.0, "rev-vdW-DF2": 1.0, "RPBE": 1.0}, "energies": {"barrier_from_above_eV": {"r²SCAN+rVV10": 4.58, "HSE06+rVV10": 4.62, "rev-vdW-DF2": 4.06, "RPBE": 4.0}, "binding_energy_eV": {"r²SCAN+rVV10": 2.27, "HSE06+rVV10": 2.16, "rev-vdW-DF2": 2.11, "RPBE": 1.88}, "top_over_the_free_atom_eV": {"r²SCAN+rVV10": 2.31, "HSE06+rVV10": 2.46, "rev-vdW-DF2": 1.95, "RPBE": 2.11}, "deepest_minimum_over_the_solid_metal_eV": {"r²SCAN+rVV10": -1.14}, "top_over_the_solid_metal_eV": {"r²SCAN+rVV10": 3.44}}, "agreement": {"barrier_from_above": "The 4 functionals span 0.62 eV (14% of r²SCAN+rVV10's value), and agree on the sign.", "binding_energy": "The 4 functionals span 0.39 eV (17% of r²SCAN+rVV10's value), and agree on the sign.", "top_over_the_free_atom": "The 4 functionals span 0.51 eV (22% of r²SCAN+rVV10's value), and agree on the sign."}, "rates": {"about": "log₁₀ of the passages a second of an atom at the upper landing, by Arrhenius's law with an assumed, and not calculated, attempt frequency of 10¹³ per second. It leaves out getting away on the far side, and the atom's leaving by easier ways.", "at_100_C": {"r²SCAN+rVV10": -48.9, "HSE06+rVV10": -49.4, "rev-vdW-DF2": -41.8, "RPBE": -41.0, "spread_in_decades": 8.4}, "at_400_C": {"r²SCAN+rVV10": -21.3, "HSE06+rVV10": -21.6, "rev-vdW-DF2": -17.4, "RPBE": -16.9, "spread_in_decades": 4.6}}, "landing_from_above": {"height_A": 3.39, "nearest_neighbours_A": {"Se": [2.83, 2.84, 2.84]}, "guest_hirshfeld_moment_muB": 0.0, "guest_bader_charge_e": 0.9, "largest_move_of_a_sheet_atom_A": 0.07, "cell_moment_muB": {"r²SCAN+rVV10": 1.0, "HSE06+rVV10": 1.0, "rev-vdW-DF2": 1.0, "RPBE": 1.0}, "about_the_moments": "On the finer k-mesh r²SCAN+rVV10 gives the cell 0.34 μB, so these moments, and the splitting of any levels, come partly from the coarser one.", "highest_filled_and_lowest_empty_level_from_the_upper_vacuum_eV": {"r²SCAN+rVV10": [-4.25, -4.18], "HSE06+rVV10": [-4.3, -4.07]}}, "top_of_the_path": {"height_A": 0.0, "nearest_neighbours_A": {"Hf": [2.69, 2.69, 3.31, 3.31], "Se": [2.72, 2.72, 2.93, 2.93, 3.03, 3.03]}, "guest_hirshfeld_moment_muB": 0.0, "guest_bader_charge_e": 0.79, "sheet_bonds_opened": ["Hf–Se from 2.67 to 4.75 Å", "Hf–Se from 2.67 to 4.75 Å"], "largest_move_of_a_sheet_atom_A": 1.25, "cell_moment_muB": {"r²SCAN+rVV10": 1.0, "HSE06+rVV10": 1.0, "rev-vdW-DF2": 1.0, "RPBE": 1.0}, "about_the_moments": "On the finer k-mesh r²SCAN+rVV10 gives the cell 0.1 μB, so these moments, and the splitting of any levels, come partly from the coarser one.", "highest_filled_and_lowest_empty_level_from_the_upper_vacuum_eV": {"r²SCAN+rVV10": [-5.02, -4.9], "HSE06+rVV10": [-5.08, -4.78]}, "energy_of_bending_the_sheet_alone_eV": 3.04}, "path": {"about": "From above to below, in r²SCAN+rVV10, without the finer mesh. Energies count from the landing from above, and the images' include the smearing's entropy.", "steps": [{"minimum_eV": 0.0, "height_A": 3.39, "nearest_neighbours_A": {"Se": [2.83, 2.84, 2.84]}}, {"hop": "climbed", "top_eV": 3.97, "images_height_A": [3.39, 3.53, 2.91, 1.45, 0.0, -1.4, -2.74, -3.52, -3.39], "images_eV": [0.0, 0.07, 1.61, 3.36, 3.97, 3.4, 1.87, 0.03, 0.0], "images_cell_moment_muB": [1.0, 1.0, 1.0, 1.0, 1.0, 1.0, 1.0, 1.0, 1.0]}, {"minimum_eV": 0.0, "height_A": -3.39, "nearest_neighbours_A": {"Se": [2.83, 2.84, 2.84]}}]}, "structures": {"about": "Cartesian positions in Å, from r²SCAN+rVV10, of the guest and of 24 of the sheet's atoms about its way.", "cell": [[15.019, 0.0, 0.0], [-7.51, 13.007, 0.0], [0.0, 0.0, 17.0]], "empty": ["Hf -0.94 1.63 0.00", "Se 0.94 0.54 1.56", "Se -0.94 -0.54 -1.55", "Se -0.94 3.79 1.56", "Se -2.82 2.71 -1.56", "Hf 0.94 -1.63 0.00", "Se 2.82 -2.71 1.55", "Se 0.94 -3.79 -1.56", "Hf 2.81 1.63 0.00", "Se 4.69 0.54 1.56", "Se 2.82 -0.54 -1.56", "Hf 0.94 4.88 0.00", "Se 2.82 3.79 1.55", "Se 0.94 2.71 -1.56", "Hf 4.69 -1.62 0.00", "Se 4.69 2.71 -1.56", "Se -4.69 -2.71 1.56", "Hf -4.69 1.62 0.00", "Se -2.82 0.54 1.56", "Se -4.69 -0.54 -1.56", "Hf -0.94 -4.88 0.00", "Hf -2.82 -1.62 0.00", "Se -0.94 -2.71 1.56", "Se -2.82 -3.79 -1.55"], "landing_from_above": ["Na -0.94 -0.54 3.36", "Hf -0.94 1.65 -0.06", "Se 0.95 0.55 1.54", "Se -0.93 -0.54 -1.57", "Se -0.94 3.78 1.55", "Se -2.83 2.72 -1.56", "Hf 0.97 -1.64 -0.06", "Se 2.80 -2.71 1.55", "Se 0.94 -3.81 -1.55", "Hf 2.85 1.64 -0.01", "Se 4.69 0.54 1.58", "Se 2.82 -0.53 -1.57", "Hf 0.94 4.88 0.00", "Se 2.81 3.79 1.58", "Se 0.96 2.71 -1.57", "Hf 4.71 -1.63 0.00", "Se 4.71 2.72 -1.54", "Se -4.68 -2.70 1.55", "Hf -4.74 1.65 -0.01", "Se -2.82 0.55 1.54", "Se -4.70 -0.52 -1.57", "Hf -0.94 -4.93 -0.01", "Hf -2.84 -1.64 -0.06", "Se -0.94 -2.72 1.55", "Se -2.81 -3.81 -1.56"], "top_of_the_path": ["Na 0.00 0.00 0.00", "Hf -1.49 1.98 -1.06", "Se 1.38 0.29 2.33", "Se -1.38 -0.29 -2.33", "Se -1.11 3.59 1.11", "Se -3.35 3.11 -2.19", "Hf 1.49 -1.98 1.06", "Se 3.35 -3.11 2.19", "Se 1.11 -3.59 -1.11", "Hf 2.89 1.49 0.61", "Se 4.95 0.49 1.88", "Se 2.70 -0.70 -0.90", "Hf 0.94 4.79 -0.09", "Se 2.70 3.90 1.69", "Se 1.09 2.45 -1.40", "Hf 4.93 -1.71 0.28", "Se 4.57 2.60 -1.29", "Se -4.57 -2.60 1.29", "Hf -4.93 1.71 -0.28", "Se -2.70 0.70 0.90", "Se -4.95 -0.49 -1.88", "Hf -0.94 -4.79 0.09", "Hf -2.89 -1.49 -0.61", "Se -1.09 -2.45 1.40", "Se -2.70 -3.90 -1.69"]}, "notes_on_the_results": {"doubts": ["The finer k-mesh moved r²SCAN+rVV10's barrier from 3.98 to 4.58 eV, so it probably depends on the cell's size too. On that mesh the guest leaves a band partly filled, which at this coverage costs an energy that a lone atom wouldn't pay."]}, "run_times": ["relaxation with r²SCAN+rVV10 in our DFT code (3 atoms): 8 s on 8 vCPUs (AMD EPYC).", "starting structures, relaxed by the learned potential PET-MAD-S 1.6 (48 atoms): 27 s on 4 vCPUs (AMD EPYC).", "r²SCAN+rVV10 relaxations in our DFT code, with searches for lower electronic states, 6 runs (48 to 49 atoms): 54 to 210 s each on 16 vCPUs (AMD EPYC).", "a search for resting places and paths, by the learned potential PET-MAD-S 1.6 (49 atoms): 406 s on 8 vCPUs (AMD EPYC).", "r²SCAN+rVV10 climbing elastic band in our DFT code, with a search for lower electronic states at its top (49 atoms): 1,611 s on 16 vCPUs (AMD EPYC).", "single points in our DFT code, with searches for lower electronic states, by r²SCAN+rVV10, rev-vdW-DF2, RPBE, 5 runs (1 to 49 atoms): 30 to 851 s each on 16 vCPUs (AMD EPYC, AMD EPYC 9755).", "HSE06+rVV10 single point in our DFT code, started from r²SCAN+rVV10's, with searches for lower electronic states, 4 runs (1 to 49 atoms): 17 to 52 s each on one H200.", "single points in our DFT code, with searches for lower electronic states, by r²SCAN+rVV10 (48 atoms): 65 s on 16 vCPUs (AMD EPYC).", "r²SCAN+rVV10 relaxation of the solid metal in our DFT code (1 atoms): 9 s on 8 vCPUs (AMD EPYC)."]}